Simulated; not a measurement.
{"formula": "K2CdZr3S8", "space_group": "R3m", "property": "relaxed structure and formation energy", "method": {"name": "r²SCAN+rVV10", "program": "dft"}, "notes": ["A learned potential took the relaxation's first steps, and DFT finished it. No distortion of lower symmetry was looked for, except any that an order of spins or orbitals brings, so the crystal may be unstable against one.", "The hull is built from a list of measured and predicted phases of these elements, in the same method. Most of those were relaxed by a learned potential and then loosely by DFT, which in a few left the potential's cell as it was.", "In our tests the cohesive energies of 22 transition metals missed by 0.4 eV per atom on average, and a compound carries its elements' errors in proportion.", "A label such as K1 counts that element's sites, in the structure's order.", "Our list of phases has no other structure of this formula, so none was compared.", "The gap in r²SCAN+rVV10 is typically 20 to 30% too narrow, by our tests."], "structure": {"cell": {"a": 7.51, "c": 23.481}, "sites": [["K", "3a", 0, 0, 0], ["K", "3a", 0, 0, 0.3489], ["Cd", "3a", 0, 0, 0.5067], ["Zr", "9b", 0.1644, 0.8356, 0.831], ["S", "3a", 0, 0, 0.2231], ["S", "3a", 0, 0, 0.7688], ["S", "9b", 0.161, 0.839, 0.1041], ["S", "9b", 0.1764, 0.8236, 0.5611]], "relaxed_in": "r²SCAN+rVV10", "before_relaxation": {"source": "a calculated one from the Alexandria database", "space_group": "R3m", "cell": {"a": 7.574, "c": 23.848}, "sites": [["K", "3a", 0, 0, 0], ["K", "3a", 0, 0, 0.3491], ["Cd", "3a", 0, 0, 0.5083], ["Zr", "9b", 0.1647, 0.8353, 0.8304], ["S", "3a", 0, 0, 0.2226], ["S", "3a", 0, 0, 0.7691], ["S", "9b", 0.1608, 0.8392, 0.1044], ["S", "9b", 0.1778, 0.8222, 0.5602]]}}, "values": {"formation_energy_eV_per_atom": -1.616, "energy_above_hull_meV_per_atom": 18, "cohesive_energy_eV_per_atom": 4.88, "band_gap_eV": 1.44, "gap_is_direct": false, "least_direct_gap_eV": 1.65, "density_g_per_cm3": 3.13, "volume_Å3_per_atom": 27.31, "magnetic_order": "none", "dimensions_of_bonding": 3, "is_polar": true, "nearest_neighbours_Å": {"Zr–S": 2.57, "Cd–S": 2.63, "K–S": 2.95}, "neighbours": {"K1": "6 S (3 at 3.21 and 3 at 3.22 Å)", "K2": "4 S (1 at 2.95 and 3 at 3.06 Å) [KS₄, with angles of 79 and 133°]", "Cd": "6 S (3 at 2.63 and 3 at 2.77 Å) [CdS₆ octahedron, angles 86 to 98°]", "Zr": "6 S (4 at 2.57 and 2 at 2.59 Å) [ZrS₆ octahedron, angles 85 to 93°]", "S1": "3 Zr at 2.59 Å and 1 K at 2.95 Å", "S2": "3 Zr at 2.59 Å", "S3": "2 Zr at 2.57 Å, 1 Cd at 2.77 Å and 2 K at 3.06 and 3.22 Å", "S4": "2 Zr at 2.57 Å, 1 Cd at 2.63 Å and 1 K at 3.21 Å"}, "shortest_distances_of_other_pairs_Å": {"Zr–Zr": 3.7, "K–Cd": 3.71, "Cd–Zr": 3.76}, "lowest_mixture_of_other_formulas": [{"formula": "K2Zr2S5", "space_group": "P2_1/m", "share_of_atoms": 0.643, "formation_energy_eV_per_atom": -1.769, "structure_is_from": "our own calculations"}, {"formula": "ZrS2", "space_group": "P-3m1", "share_of_atoms": 0.214, "formation_energy_eV_per_atom": -1.796, "structure_is_from": "the Materials Project"}, {"formula": "CdS", "space_group": "P6_3mc", "share_of_atoms": 0.143, "formation_energy_eV_per_atom": -0.786, "structure_is_from": "the Materials Project"}], "energy_above_that_mixture_meV_per_atom": 18}, "notes_on_the_results": {"notes": ["Through its 6 S, Cd shares edges with 6 Zr. Through its 6 S, Zr shares edges with 2 Cd and 4 Zr. That count leaves out K.", "The formation energy is relative to bcc K, hcp Cd, ω-Zr (lower in r²SCAN+rVV10 than its usual form) and orthorhombic S₈.", "No moments survive from a start with parallel spins.", "The band gap is indirect, from the zone-boundary point k = (0.5, 0, 0.5) to Γ. The least direct gap lies at Γ. Here k is in the reciprocal axes of the conventional cell."], "on_the_method": {"known_error": "On compounds with a large volume per atom in our tests, it missed measured formation enthalpies by 0.06 eV per atom and volumes by 1.7% on average. Its competing phases and elements may have used any of our builds. Put on one zero, their energies agreed within 0.13 meV per atom in nine of ten, but about one magnetic run in fifty ended in another state."}}, "run_times": {"relaxation_and_ground_state": ["The learned potential PET-MAD, first guess at the structure, which DFT may not use (14 atoms): 19 s on 4 vCPUs (AMD EPYC).", "r²SCAN+rVV10 single point, 2 runs (14 atoms): 17 s (100 k-points) and 19 s (25 k-points, spin-polarised) on 4 vCPUs (Intel Xeon).", "r²SCAN+rVV10 relaxation (14 atoms, 25 k-points, 5 steps): 16 s on 4 vCPUs (Intel Xeon).", "r²SCAN+rVV10 single point with band energies (14 atoms, 25 k-points, bands at 40 k-points): 10 s on 16 vCPUs (Intel Xeon).", "r²SCAN+rVV10 single point with band energies (14 atoms, 25 k-points, bands at 19 k-points): 17 s on 4 vCPUs (Intel Xeon).", "Together these used 8.5 vCPU-minutes."]}}